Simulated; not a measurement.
{"formula": "Y2MgMnO6", "space_group": "P2_1/c", "property": "orbital make-up of the electronic states", "method": {"name": "r²SCAN+U (U = 1.7 eV on Mn), with Löwdin's projections of the states", "program": "our DFT code", "known_error": "In our tests on eleven compounds of Cr to Ni, VASP's U, which acts on other orbitals than our DFT code's, gave the d states 1 to 9 points more of the valence edge, in one made the lowest empty state another band's, and moved the d states' centre up by up to 0.4 eV and the anion's p down by up to 0.6 in the five where those were compared, while another choice of orbitals often changes a share by 10 to 60% of itself."}, "notes": ["Our DFT code projects the states on free atoms' orbitals, made orthogonal by Löwdin's method, and our own script averages over energy, so counts and shares are approximate.", "A shell's centre is the mean energy of the middle 80% of its filled states, over all its element's atoms, and its marks are the means around their 10% and 90% points. Its count includes its share of the bonds, so a formally empty shell has one too.", "What a shell has below the lowest energy that is counted, as in the 2s bands of N, O and F, is left out, so its count can be short.", "Energies are from the valence-band top, and states are counted down to −12 eV. A shell may have gaps between its marks, so its centre is a mean and needn't be a level. Weight in a distant band can pull a mark far out, and the centre too.", "The U lowers the filled states of the shell that it acts on and raises the empty ones, so these figures depend on its size.", "The shares of the highest filled and the lowest empty state are means over any states that are degenerate with them. Those within 0.3 eV can differ, since a flatter band nearby can outweigh that state.", "The rest of the states lies in shells that aren't named, such as most elements' outer s, or in no orbital, as between the atoms. Most metals' empty p shells aren't projected on, so their neighbours' counts and shares take in part of that weight.", "The d shell of Y is wide enough to take in part of the neighbours' states, so its weight in the filled states can be too high.", "The remaining notes are on the crystal's structure and ground state.", "In our tests on oxides, the gap in r²SCAN with a U missed measured ones by 0.5 eV on average, and was about as often too wide as too narrow.", "r²SCAN+U can choose the wrong magnetic order, or give one to a crystal that really has none."], "caution": "The crystal's structure or ground state is in some doubt; see the notes after the results.", "values": {"filled_shells": {"Y 4d": {"electrons_per_atom": 1.2, "centre_eV": -2.51, "lower_mark_eV": -4.4, "upper_mark_eV": -0.8}, "Mn 3d": {"electrons_per_atom": 4.8, "centre_eV": -3.48, "lower_mark_eV": -5.0, "upper_mark_eV": -0.8}, "O 2p": {"electrons_per_atom": 5.0, "centre_eV": -1.96, "lower_mark_eV": -4.1, "upper_mark_eV": -0.4}}, "shares_within_0.3_eV_of_the_valence_band_top_percent": {"O 2p": 88, "Mn 3d": 8, "Y 4d": 2, "the rest": 2}, "shares_within_0.3_eV_of_the_conduction_band_bottom_percent": {"Mn 3d": 51, "O 2p": 36, "Y 4d": 4, "the rest": 8}, "shares_of_the_highest_filled_state_percent": {"O 2p": 92, "Mn 3d": 5, "Y 4d": 1, "the rest": 2}, "shares_of_the_lowest_empty_state_percent": {"Mn 3d": 52, "O 2p": 33, "Y 4d": 5, "the rest": 11}, "other_spins_edge_below_the_valence_band_top_eV": 0.02, "other_spins_edge_above_the_conduction_band_bottom_eV": 0.68, "top_and_bottom_have_opposite_spins": false}, "structure": {"cell": {"a": 5.242, "b": 5.521, "c": 9.165, "beta": 124.85}, "sites": [["Y", "4e", 0.2319, 0.0665, 0.7488], ["Mg", "2a", 0, 0, 0], ["Mn", "2d", 0.5, 0, 0.5], ["O", "4e", 0.1545, 0.1888, 0.4489], ["O", "4e", 0.2595, 0.7093, 0.444], ["O", "4e", 0.3629, 0.0355, 0.2594]], "relaxed_in": "r²SCAN+U (U = 1.7 eV on Mn)", "starting_structure": "a calculated one from the Alexandria database"}, "ground_state": {"method": "r²SCAN+U", "program": "our DFT code", "energy_above_hull_meV_per_atom": 0, "magnetic_order": "ferromagnetic", "kind_of_order_is_decided_in_this_method": false}, "notes_on_the_results": {"notes": ["The remaining notes are on the crystal's structure and ground state.", "The magnetic order is undecided, since the lowest states are too close to rank with confidence.", "The gap depends on the order: in r²SCAN+U and on the same k-points, another state, with opposed spins and no net moment, has a gap that is 0.16 eV wider."]}, "run_times": {"this_property": ["Our DFT code, r²SCAN+U single point with density of states (20 atoms, 100 k-points, 880-point k-mesh for the density of states, spin-polarised): 81 s on 16 vCPUs (AMD EPYC)."]}}